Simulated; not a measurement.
{"formula": "KCuTiTeSe2", "space_group": "Cmcm", "property": "Bader charges", "method": {"name": "r²SCAN+rVV10, with Bader's analysis of the density", "program": "our DFT code", "known_error": "In our tests on over 100 crystals, our DFT code's and VASP's mean charges of an element differed by 0.01 e in the median, and by about 0.3 e at most, in perchlorates, where our DFT code's match a calculation with all the electrons."}, "notes": ["A Bader charge is not an oxidation state: in a salt it's usually smaller, and in an alloy it also counts how the atoms share the space.", "Our own script averages the atoms' charges, and gives any maximum of the density on a bond between two like atoms of a non-metal or metalloid to those atoms.", "Electrons between the atoms, as in an electride, count as an atom's unless the density has a maximum there.", "The values leave out spin–orbit coupling."], "caution": "The crystal's structure or ground state is in some doubt; see the notes after the results.", "structure": {"cell": {"a": 3.767, "b": 15.276, "c": 10.274}, "sites": [["K", "4c", 0, 0.2285, 0.25], ["Cu", "4c", 0, 0.5314, 0.25], ["Ti", "4a", 0, 0, 0], ["Te", "4c", 0, 0.9192, 0.25], ["Se", "8f", 0, 0.3881, 0.5537]], "relaxed_in": "r²SCAN+rVV10", "starting_structure": "a calculated one from the Open Quantum Materials Database"}, "values": {"mean_charges_e": {"K": 0.81, "Cu": 0.25, "Ti": 1.65, "Te": -0.7, "Se": -1.0}, "mean_basin_volumes_Å3": {"K": 21.3, "Cu": 13.8, "Ti": 10.4, "Te": 35.2, "Se": 33.5}}, "ground_state": {"method": "r²SCAN+rVV10", "program": "our DFT code", "energy_above_hull_meV_per_atom": 39, "magnetic_order": "antiferromagnetic", "kind_of_order_is_decided_in_this_method": false}, "notes_on_the_results": {"notes": ["The remaining notes are on the crystal's structure and ground state.", "The magnetic order is undecided, since the lowest states are too close to rank with confidence. DFT often gives a metal weak moments that the real one lacks, so this one's may not be real."]}, "run_times": {"this_property": ["Our DFT code, r²SCAN+rVV10 single point with Bader charges (12 atoms, 320 k-points, spin-polarised): 3.3 min on 16 vCPUs (Intel Xeon)."]}}